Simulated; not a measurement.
{"formula": "K2HgGeO4", "space_group": "I-4", "property": "effective masses", "method": {"name": "r²SCAN without spin–orbit coupling or phonons, as the bare bands' conductivity masses, averaged over each edge's carriers at 300 K", "program": "The DFT code and BoltzTraP2 26.3.1", "known_error": "We have no test on bands as narrow as its holes', whose masses depend strongly on the functional, and whose real carriers often hop as small polarons, while in our tests the electrons' masses of 12 semiconductors were 8% off HSE06's."}, "notes": ["A carrier's mass is the harmonic mean over directions.", "The distance to the next band is the least at one k-point, among the states within 0.1 eV of the edge.", "Spin–orbit coupling on its heavy atoms can change the masses markedly.", "Coordinates of k are in the reciprocal axes of the conventional cell.", "The remaining notes are on the crystal's structure and ground state.", "The gap in r²SCAN is typically 20 to 30% too narrow, by our tests."], "structure": {"cell": {"a": 6.071, "c": 7.26}, "sites": [["K", "2a", 0, 0, 0], ["K", "2c", 0, 0.5, 0.25], ["Hg", "2b", 0, 0, 0.5], ["Ge", "2d", 0, 0.5, 0.75], ["O", "8g", 0.1497, 0.3054, 0.6193]], "relaxed_in": "r²SCAN", "starting_structure": "a calculated one from the Alexandria database"}, "values": {"electron_mass_mₑ": 0.46, "electron_masses_by_direction_mₑ": {"in the ab plane": 0.46, "along c": 0.47}, "electron_density_of_states_mass_mₑ": 0.45, "effective_density_of_conduction_states_at_300_K_per_cm3": 7.6e+18, "conduction_bottom_at": "Γ", "distance_to_the_next_conduction_band_eV": 4.35, "hole_mass_mₑ": 8.3, "hole_masses_by_direction_mₑ": {"in the ab plane": 8.2, "along c": 8.3}, "hole_density_of_states_mass_mₑ": 12, "effective_density_of_valence_states_at_300_K_per_cm3": 1e+21, "valence_top_at": "near k = (0.13, 0.12, 1)", "distance_to_the_next_valence_band_eV": 0.47}, "ground_state": {"method": "r²SCAN", "program": "dft", "energy_above_hull_meV_per_atom": 28, "magnetic_order": "none"}, "run_times": {"this_property": ["r²SCAN single point with band energies, 4 runs (8 atoms, 4×4×4 k-mesh): from 5 s (bands at 1 k-point) to 17 s (bands at 68 k-points) on 4 vCPUs (Intel Xeon), summing to 43 s.", "r²SCAN single point with band energies, 3 runs (8 atoms, 4×4×4 k-mesh): from 10 s (bands at 320 k-points) to 13 s (bands at 252 k-points) on 16 vCPUs (Intel Xeon), summing to 34 s.", "BoltzTraP2, band interpolation and Boltzmann transport (8 atoms, 2 bands, 363 irreducible k-points): 14 s on 4 vCPUs (AMD EPYC).", "Together these used 13 vCPU-minutes."]}}